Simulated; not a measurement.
{"material": "NbPtSi on AlGaN₂(000-1)", "family": "contacts to nitride semiconductors", "design": {"semiconductor": "AlGaN2", "face": "(000-1)", "contact": "NbPtSi"}, "name": "NbPtSi on AlGaN₂(000-1)", "semiconductor": "AlGaN2", "semiconductor_face": "(000-1)", "contact": "NbPtSi", "contact_structure": "relaxed from COD 1522281", "contact_space_group": "Pnma", "spin": "none, so any magnetic order is left out", "terminating_element": null, "segregated_element": null, "method": "Periodic cells of alternating semiconductor and contact, each with two interfaces and its own orientation of the contact, which takes the strain. The learned potential PET-MAD chose each cell's endings and arrangement. Our DFT code then relaxed all but the semiconductor's middle in r²SCAN (PAW, 480 eV). A barrier joins r²SCAN's Fermi level to the bulk's HSE06 band edges through the electrostatic potential in that middle, with spin–orbit coupling in the valence edge. It is the named face's, and the interface energy is the mean of that face's and the opposite one's. The interface energy is against the bulk semiconductor and the strained contact, whose strain energy is the learned potential's, at the chemical potentials given, which are in the middle of any range that is left free, and against the pure element for any added atoms. That with no reservoir has each cell at the potentials that favour it least, of those that the two crystals allow with the difference between the two mixed elements held as given. A relaxation has settled once its forces are under 0.12 eV/Å and the next step promises under 0.03 eV, or once they are under 0.35 eV/Å and two steps have gained under 0.03 eV.", "check_against_measurements": {"summary": "This method failed its comparison with measurements on such contacts. Against published electron barriers of 13 contacts on GaN and AlN, it was 1.16 eV off (root mean square), though studies of n-type and p-type layers differ by more than that among themselves. Within one study, the difference between two contacts was 1.00 eV off, which is worse than the 0.42 eV of predicting none. AlGaN₂, BN, most compounds and interface energies are unchecked. That comparison came before the search was made to favour stoichiometric faces, and a rerun of most of its cases was still worse than predicting none. The calculated gaps of GaN and AlN are 3.15 and 5.61 eV, against a measured 3.43 (Liu et al., MRS Proceedings) and 6.02 (Physical Review B 82, 075208, 2010). So these values are this method's, and aren't known to be a real contact's.", "properties": {}}, "notes": ["with one cell, the barrier is that of the arrangement found, and another search could give a different one", "across this face the ordered alloy is a stack of pure planes, and each face is tried with only three of its four endings, so which parent compound's layer the contact meets, and a surplus of up to a plane, needn't be a preference", "on this polar face the barrier is rough, as the potential's slope in the semiconductor's middle is followed in a straight line to the face", "every interface is clean and at 0 K; the search lets the outer 3 to 4 Å of each crystal mix, which for a reactive metal can take up most or all of the contact, as that may be only 11 Å thick", "the search is short and can miss the lowest arrangement, and the barriers have no image lowering or band bending", "the k-mesh is shifted to leave out the zone's centre, so states at a band's very edge aren't sampled; a negative barrier means that the Fermi level lies in the band, and its size is rough", "VASP supplied the band edges' small steps from the k-mesh to the true extrema, and the spin–orbit shift", "the two mixed elements' chemical potentials differ as the energies of formation of AlN and GaN do, or as nearly as the contact allows", "in choosing the cells, any more or less N than a stoichiometric face has was priced at whichever end of the semiconductor's range of chemical potentials favours it least", "AlGaN₂ is an ordered crystal, which stands for the alloy with equal parts", "the search could add or remove outer atoms, so the element that meets the contact needn't be the one that usually ends this face"], "electron_barrier_eV": 1.8, "hole_barrier_eV": 2.38, "hse06_band_gap_eV": 4.18, "interface_energy_J_per_m2": 2.38, "interface_energy_with_no_reservoir_J_per_m2": 2.78, "values_are": "means over the cells", "cells_without_a_result": 0, "barrier_standard_error_eV": 0.27, "barrier_standard_error_is": "from the 0.27 eV by which such a contact's cells usually scatter", "chemical_potentials_against_the_elements_eV": {"Al": -2.6, "Ga": -0.65, "N": -0.65, "Nb": -0.86, "Pt": -0.86, "Si": -0.86}, "cells": [{"contact_face": "(001)", "contact_strains_percent": [-2.7, -4.9], "area_angstrom2": 68.5, "formula": "Al40Ga32N72Nb26Pt28Si26", "electron_barrier_eV": 1.8, "hole_barrier_eV": 2.38, "interface_energy_J_per_m2": 2.38, "rough_electron_barrier_at_the_opposite_face_eV": 1.39, "k_mesh": [4, 4, 1], "largest_force_eV_per_angstrom": 0.098, "relaxation_settled": true, "thickest_mixed_layer_angstrom": 0.0, "contact_atoms": 80, "contact_atoms_over_3.6_angstrom_from_the_semiconductors": 63, "structure_from_the_learned_potential": {"lattice_angstrom": [[6.291, 0.0, 0.0], [0.0, 10.896, 0.0], [-1.218, 2.956, 41.037]], "species": ["Nb", "Nb", "Nb", "Si", "Si", "Si", "Pt", "Pt", "Pt", "Pt", "Pt", "Pt", "Si", "Pt", "Nb", "Si", "Si", "Nb", "Al", "N", "Al", "Al", "Al", "Al", "Al", "Al", "N", "N", "N", "N", "N", "N", "N", "Al", "Ga", "Ga", "Ga", "Ga", "Ga", "Ga", "Ga", "N", "N", "N", "N", "N", "N", "Ga", "N", "N", "Al", "Al", "Al", "Al", "Al", "Al", "Al", "Al", "N", "N", "N", "N", "N", "N", "N", "N", "Ga", "Ga", "Ga", "Ga", "Ga", "Ga", "Ga", "Ga", "N", "N", "N", "N", "N", "N", "N", "N", "Al", "Al", "Al", "Al", "Al", "Al", "Al", "Al", "N", "N", "N", "N", "N", "N", "N", "N", "Ga", "Ga", "Ga", "Ga", "Ga", "Ga", "Ga", "Ga", "N", "N", "N", "N", "N", "N", "N", "N", "Al", "Al", "Al", "Al", "Al", "Al", "Al", "Al", "N", "N", "N", "N", "N", "N", "N", "N", "Ga", "Ga", "Ga", "Ga", "Ga", "Ga", "Ga", "Ga", "N", "N", "N", "N", "N", "N", "N", "N", "Al", "Al", "Al", "Al", "Al", "Al", "Al", "Al", "N", "N", "N", "N", "N", "N", "N", "N", "Si", "Si", "Pt", "Pt", "Pt", "Nb", "Nb", "Nb", "Nb", "Nb", "Nb", "Si", "Si", "Si", "Pt", "Pt", "Pt", "Pt", "Pt", "Pt", "Si", "Si", "Si", "Nb", "Nb", "Nb", "Nb", "Nb", "Nb", "Si", "Si", "Si", "Pt", "Pt", "Pt", "Pt", "Pt", "Pt", "Si", "Si", "Si", "Nb", "Nb", "Nb", "Nb", "Nb", "Nb", "Si", "Si", "Si", "Pt", "Pt", "Pt", "Pt", "Pt", "Pt", "Si", "Si", "Si", "Nb", "Nb", "Nb"], "cartesian_positions_angstrom": [[0.525, 7.169, -15.187], [0.557, 3.411, -15.178], [0.522, 10.752, -15.176], [4.939, 1.634, -14.87], [4.936, 8.964, -14.82], [5.007, 5.291, -14.752], [2.581, 8.917, -14.506], [2.621, 1.643, -14.486], [2.667, 5.301, -14.485], [4.45, 7.161, -13.078], [4.509, 3.434, -13.091], [4.572, 10.774, -12.944], [2.194, 10.7, -12.959], [0.389, 5.336, -12.941], [0.332, 1.688, -12.896], [2.067, 7.129, -12.802], [2.108, 3.514, -12.841], [0.291, 8.974, -12.786], [4.658, 8.069, -10.633], [-0.015, 9.044, -10.126], [6.205, 0.017, -10.55], [4.702, 2.794, -10.563], [3.191, 10.883, -10.54], [0.022, 5.426, -10.485], [1.63, 8.125, -10.44], [1.562, 2.757, -10.397], [1.55, 0.9, -9.978], [3.177, 9.065, -9.934], [4.692, 0.967, -9.899], [4.74, 6.326, -9.865], [6.278, 3.632, -9.856], [3.14, 3.646, -9.85], [1.593, 6.336, -9.832], [3.169, 5.448, -10.338], [3.162, 9.084, -7.956], [4.706, 0.934, -7.938], [1.566, 0.904, -7.951], [6.28, 3.629, -7.901], [4.735, 6.351, -7.898], [1.577, 6.345, -7.869], [3.15, 3.626, -7.875], [3.158, 5.45, -7.254], [3.139, 0.0, -7.306], [6.281, -0.01, -7.328], [1.571, 8.189, -7.315], [4.729, 8.178, -7.302], [1.567, 2.711, -7.278], [-0.006, 9.076, -7.964], [4.718, 2.724, -7.248], [6.295, 5.443, -7.251], [6.293, 5.447, -5.356], [1.573, 8.181, -5.386], [-0.001, -0.004, -5.394], [1.571, 2.716, -5.371], [3.151, 5.448, -5.356], [4.723, 8.177, -5.381], [3.144, 10.895, -5.39], [4.72, 2.72, -5.357], [4.72, 6.362, -4.813], [0.002, 9.082, -4.826], [4.718, 0.899, -4.822], [0.002, 3.629, -4.807], [1.575, 6.364, -4.819], [3.147, 9.079, -4.828], [1.569, 0.899, -4.824], [3.142, 3.628, -4.81], [4.718, 6.356, -2.846], [0.0, 9.08, -2.846], [4.718, 0.908, -2.846], [0.0, 3.632, -2.846], [1.573, 6.356, -2.846], [3.145, 9.08, -2.846], [1.573, 0.908, -2.846], [3.145, 3.632, -2.846], [6.291, 5.448, -2.178], [1.573, 8.172, -2.178], [0.0, 0.0, -2.178], [1.573, 2.724, -2.178], [3.145, 5.448, -2.178], [4.718, 8.172, -2.178], [3.145, 10.896, -2.178], [4.718, 2.724, -2.178], [6.291, 5.448, -0.286], [1.573, 8.172, -0.286], [0.0, 0.0, -0.286], [1.573, 2.724, -0.286], [3.145, 5.448, -0.286], [4.718, 8.172, -0.286], [3.145, 10.896, -0.286], [4.718, 2.724, -0.286], [4.718, 6.356, 0.286], [0.0, 9.08, 0.286], [4.718, 0.908, 0.286], [0.0, 3.632, 0.286], [1.573, 6.356, 0.286], [3.145, 9.08, 0.286], [1.573, 0.908, 0.286], [3.145, 3.632, 0.286], [4.718, 6.356, 2.252], [0.0, 9.08, 2.252], [4.718, 0.908, 2.252], [0.0, 3.632, 2.252], [1.573, 6.356, 2.252], [3.145, 9.08, 2.252], [1.573, 0.908, 2.252], [3.145, 3.632, 2.252], [6.291, 5.448, 2.919], [1.573, 8.172, 2.919], [0.0, 0.0, 2.919], [1.573, 2.724, 2.919], [3.145, 5.448, 2.919], [4.718, 8.172, 2.919], [3.145, 10.896, 2.919], [4.718, 2.724, 2.919], [6.29, 5.449, 4.807], [1.575, 8.172, 4.803], [0.004, 0.0, 4.803], [1.576, 2.725, 4.809], [3.146, 5.444, 4.808], [4.717, 8.17, 4.808], [3.146, 10.898, 4.806], [4.718, 2.728, 4.805], [4.715, 6.351, 5.396], [0.001, 9.078, 5.385], [4.722, 0.912, 5.381], [0.0, 3.632, 5.393], [1.573, 6.355, 5.39], [3.144, 9.081, 5.39], [1.572, 0.909, 5.393], [3.147, 3.63, 5.41], [4.729, 0.922, 7.323], [1.576, 6.355, 7.337], [0.001, 9.072, 7.331], [0.001, 3.63, 7.341], [1.573, 0.91, 7.345], [3.144, 9.09, 7.341], [4.703, 6.348, 7.351], [3.147, 3.633, 7.375], [4.717, 8.173, 8.0], [3.164, 0.022, 8.0], [6.284, 10.886, 8.01], [0.004, 5.444, 8.018], [1.571, 8.168, 8.028], [1.56, 2.722, 8.04], [4.734, 2.723, 8.053], [3.127, 5.451, 8.056], [4.682, 8.159, 9.871], [6.274, 5.479, 9.878], [3.208, 0.026, 9.873], [6.25, 10.888, 9.881], [1.595, 8.184, 9.908], [1.578, 2.722, 9.919], [4.728, 2.702, 9.943], [3.128, 5.442, 9.96], [3.15, 9.11, 10.377], [4.694, 6.359, 10.393], [1.572, 0.879, 10.393], [3.14, 3.614, 10.412], [6.281, 9.051, 10.488], [4.76, 0.917, 10.581], [1.546, 6.376, 10.557], [0.024, 3.659, 10.571], [1.373, 0.46, 12.116], [1.181, 6.414, 12.377], [3.17, 9.7, 12.41], [3.323, 3.183, 12.448], [4.974, 6.41, 12.508], [6.101, 8.972, 12.513], [6.08, 3.953, 12.56], [5.204, 0.93, 12.863], [2.195, 4.73, 14.207], [2.185, 8.107, 14.236], [2.28, 1.055, 14.36], [4.129, 10.028, 14.557], [4.162, 2.865, 14.62], [4.057, 6.434, 14.674], [0.265, 2.797, 14.952], [0.125, 6.437, 14.973], [0.262, 10.097, 14.942], [4.524, 8.266, 16.139], [4.571, 0.985, 16.115], [4.529, 4.634, 16.171], [0.631, 8.271, 16.502], [0.674, 0.988, 16.562], [0.644, 4.628, 16.511], [2.455, 6.454, 16.871], [2.519, 10.062, 16.807], [2.521, 2.827, 16.83], [5.669, 6.456, 18.161], [5.685, 10.08, 18.157], [5.689, 2.798, 18.148], [3.808, 8.263, 18.45], [3.824, 0.988, 18.422], [3.814, 4.628, 18.472], [1.397, 8.268, 18.871], [1.43, 0.983, 18.882], [1.398, 4.624, 18.875], [3.307, 6.449, 19.988], [3.324, 10.073, 19.98], [3.327, 2.8, 19.97], [0.911, 6.448, 20.405], [0.916, 10.067, 20.411], [0.913, 2.807, 20.387], [5.337, 8.255, 20.689], [5.348, 0.978, 20.674], [5.343, 4.643, 20.693], [2.198, 8.262, 22.035], [2.195, 0.98, 22.014], [2.194, 4.629, 22.015], [4.061, 6.454, 22.309], [4.063, 10.058, 22.307], [4.06, 2.8, 22.278], [0.178, 6.454, 22.739], [0.168, 10.054, 22.74], [0.173, 2.805, 22.698], [4.55, 8.252, 23.88], [4.541, 0.991, 23.822], [4.552, 4.617, 23.801], [0.665, 8.255, 24.291], [0.657, 0.99, 24.232], [0.667, 4.618, 24.244], [2.55, 6.426, 24.556], [2.548, 10.082, 24.553], [2.542, 2.802, 24.506]]}, "structure_relaxed_in_r2scan": {"lattice_angstrom": [[6.291, 0.0, 0.0], [0.0, 10.896, 0.0], [-1.035, 2.887, 41.013]], "species": ["Nb", "Nb", "Nb", "Si", "Si", "Si", "Pt", "Pt", "Pt", "Pt", "Pt", "Pt", "Si", "Pt", "Nb", "Si", "Si", "Nb", "Al", "N", "Al", "Al", "Al", "Al", "Al", "Al", "N", "N", "N", "N", "N", "N", "N", "Al", "Ga", "Ga", "Ga", "Ga", "Ga", "Ga", "Ga", "N", "N", "N", "N", "N", "N", "Ga", "N", "N", "Al", "Al", "Al", "Al", "Al", "Al", "Al", "Al", "N", "N", "N", "N", "N", "N", "N", "N", "Ga", "Ga", "Ga", "Ga", "Ga", "Ga", "Ga", "Ga", "N", "N", "N", "N", "N", "N", "N", "N", "Al", "Al", "Al", "Al", "Al", "Al", "Al", "Al", "N", "N", "N", "N", "N", "N", "N", "N", "Ga", "Ga", "Ga", "Ga", "Ga", "Ga", "Ga", "Ga", "N", "N", "N", "N", "N", "N", "N", "N", "Al", "Al", "Al", "Al", "Al", "Al", "Al", "Al", "N", "N", "N", "N", "N", "N", "N", "N", "Ga", "Ga", "Ga", "Ga", "Ga", "Ga", "Ga", "Ga", "N", "N", "N", "N", "N", "N", "N", "N", "Al", "Al", "Al", "Al", "Al", "Al", "Al", "Al", "N", "N", "N", "N", "N", "N", "N", "N", "Si", "Si", "Pt", "Pt", "Pt", "Nb", "Nb", "Nb", "Nb", "Nb", "Nb", "Si", "Si", "Si", "Pt", "Pt", "Pt", "Pt", "Pt", "Pt", "Si", "Si", "Si", "Nb", "Nb", "Nb", "Nb", "Nb", "Nb", "Si", "Si", "Si", "Pt", "Pt", "Pt", "Pt", "Pt", "Pt", "Si", "Si", "Si", "Nb", "Nb", "Nb", "Nb", "Nb", "Nb", "Si", "Si", "Si", "Pt", "Pt", "Pt", "Pt", "Pt", "Pt", "Si", "Si", "Si", "Nb", "Nb", "Nb"], "cartesian_positions_angstrom": [[0.301, 7.25, -15.138], [0.318, 3.493, -15.128], [0.316, 10.83, -15.101], [4.697, 1.741, -14.888], [4.725, 9.002, -14.824], [4.793, 5.38, -14.753], [2.376, 9.017, -14.47], [2.392, 1.738, -14.44], [2.453, 5.381, -14.473], [4.264, 7.23, -13.039], [4.287, 3.563, -13.021], [4.28, 10.814, -13.118], [1.924, 10.801, -12.876], [0.198, 5.398, -12.947], [0.025, 1.772, -12.868], [1.884, 7.202, -12.852], [1.887, 3.584, -12.823], [0.072, 9.058, -12.731], [4.624, 8.049, -10.614], [-0.043, 9.048, -10.096], [6.316, 0.026, -10.531], [4.667, 2.829, -10.537], [3.236, 10.876, -10.583], [0.023, 5.428, -10.488], [1.611, 8.133, -10.485], [1.561, 2.747, -10.4], [1.625, 0.902, -9.911], [3.158, 9.071, -9.932], [4.751, 0.974, -9.938], [4.732, 6.305, -9.861], [6.27, 3.628, -9.848], [3.116, 3.657, -9.825], [1.602, 6.336, -9.858], [3.171, 5.438, -10.468], [3.163, 9.081, -7.974], [4.735, 0.933, -7.968], [1.603, 0.901, -7.946], [6.286, 3.626, -7.906], [4.731, 6.336, -7.92], [1.59, 6.339, -7.912], [3.148, 3.636, -7.882], [3.158, 5.451, -7.235], [3.177, -0.005, -7.294], [6.303, -0.017, -7.324], [1.57, 8.185, -7.316], [4.731, 8.17, -7.301], [1.572, 2.71, -7.257], [-0.009, 9.068, -7.998], [4.72, 2.719, -7.245], [6.305, 5.444, -7.249], [6.299, 5.448, -5.365], [1.576, 8.178, -5.4], [0.008, -0.008, -5.405], [1.576, 2.716, -5.37], [3.154, 5.449, -5.357], [4.728, 8.173, -5.393], [3.16, 10.891, -5.394], [4.725, 2.717, -5.363], [4.726, 6.362, -4.802], [0.006, 9.081, -4.818], [4.73, 0.899, -4.81], [0.006, 3.631, -4.798], [1.579, 6.366, -4.805], [3.151, 9.076, -4.82], [1.58, 0.897, -4.815], [3.149, 3.629, -4.798], [4.718, 6.356, -2.846], [0.0, 9.08, -2.846], [4.718, 0.908, -2.846], [0.0, 3.632, -2.846], [1.573, 6.356, -2.846], [3.145, 9.08, -2.846], [1.573, 0.908, -2.846], [3.145, 3.632, -2.846], [6.291, 5.448, -2.178], [1.573, 8.172, -2.178], [0.0, 0.0, -2.178], [1.573, 2.724, -2.178], [3.145, 5.448, -2.178], [4.718, 8.172, -2.178], [3.145, 10.896, -2.178], [4.718, 2.724, -2.178], [6.291, 5.448, -0.286], [1.573, 8.172, -0.286], [0.0, 0.0, -0.286], [1.573, 2.724, -0.286], [3.145, 5.448, -0.286], [4.718, 8.172, -0.286], [3.145, 10.896, -0.286], [4.718, 2.724, -0.286], [4.718, 6.356, 0.286], [0.0, 9.08, 0.286], [4.718, 0.908, 0.286], [0.0, 3.632, 0.286], [1.573, 6.356, 0.286], [3.145, 9.08, 0.286], [1.573, 0.908, 0.286], [3.145, 3.632, 0.286], [4.718, 6.356, 2.252], [0.0, 9.08, 2.252], [4.718, 0.908, 2.252], [0.0, 3.632, 2.252], [1.573, 6.356, 2.252], [3.145, 9.08, 2.252], [1.573, 0.908, 2.252], [3.145, 3.632, 2.252], [6.291, 5.448, 2.919], [1.573, 8.172, 2.919], [0.0, 0.0, 2.919], [1.573, 2.724, 2.919], [3.145, 5.448, 2.919], [4.718, 8.172, 2.919], [3.145, 10.896, 2.919], [4.718, 2.724, 2.919], [6.293, 5.448, 4.814], [1.578, 8.171, 4.813], [0.007, -0.002, 4.809], [1.579, 2.725, 4.817], [3.15, 5.444, 4.818], [4.72, 8.168, 4.818], [3.149, 10.894, 4.814], [4.721, 2.728, 4.812], [4.721, 6.351, 5.394], [0.006, 9.077, 5.379], [4.727, 0.912, 5.368], [0.004, 3.634, 5.384], [1.577, 6.355, 5.385], [3.148, 9.079, 5.389], [1.577, 0.908, 5.382], [3.151, 3.632, 5.402], [4.738, 0.918, 7.319], [1.582, 6.352, 7.346], [0.008, 9.064, 7.339], [0.009, 3.629, 7.344], [1.58, 0.905, 7.344], [3.154, 9.08, 7.361], [4.716, 6.345, 7.365], [3.156, 3.633, 7.382], [4.731, 8.165, 7.996], [3.174, 0.021, 7.979], [6.292, 10.882, 7.989], [0.015, 5.44, 8.017], [1.576, 8.161, 8.019], [1.568, 2.717, 8.005], [4.743, 2.716, 8.023], [3.137, 5.453, 8.043], [4.693, 8.152, 9.897], [6.283, 5.47, 9.902], [3.214, 0.015, 9.866], [6.262, 10.87, 9.873], [1.605, 8.181, 9.922], [1.584, 2.726, 9.898], [4.73, 2.711, 9.932], [3.139, 5.436, 9.969], [3.16, 9.11, 10.341], [4.71, 6.353, 10.407], [1.582, 0.879, 10.363], [3.147, 3.61, 10.372], [6.293, 9.057, 10.481], [4.773, 0.917, 10.559], [1.559, 6.37, 10.574], [0.03, 3.644, 10.534], [1.402, 0.499, 12.083], [1.191, 6.407, 12.398], [3.222, 9.691, 12.416], [3.324, 3.217, 12.446], [5.041, 6.383, 12.512], [6.144, 9.055, 12.53], [6.052, 3.815, 12.553], [5.186, 0.989, 12.749], [2.164, 4.722, 14.267], [2.144, 8.141, 14.224], [2.224, 1.044, 14.355], [4.065, 10.06, 14.572], [4.081, 2.854, 14.625], [4.039, 6.447, 14.62], [0.171, 2.82, 14.992], [0.073, 6.455, 15.01], [0.164, 10.093, 14.989], [4.503, 8.284, 16.133], [4.576, 0.999, 16.116], [4.506, 4.641, 16.161], [0.607, 8.27, 16.512], [0.637, 1.01, 16.574], [0.605, 4.634, 16.534], [2.475, 6.445, 16.828], [2.502, 10.089, 16.8], [2.505, 2.824, 16.834], [5.602, 6.456, 18.201], [5.614, 10.083, 18.219], [5.616, 2.825, 18.226], [3.727, 8.267, 18.428], [3.751, 0.997, 18.404], [3.734, 4.639, 18.452], [1.348, 8.263, 18.832], [1.383, 0.997, 18.873], [1.358, 4.653, 18.859], [3.262, 6.457, 20.017], [3.265, 10.081, 20.004], [3.264, 2.806, 20.009], [0.889, 6.462, 20.436], [0.898, 10.071, 20.441], [0.895, 2.822, 20.424], [5.317, 8.274, 20.634], [5.324, 0.994, 20.633], [5.32, 4.631, 20.646], [2.127, 8.269, 22.076], [2.138, 0.985, 22.054], [2.135, 4.645, 22.053], [4.019, 6.462, 22.289], [4.025, 10.073, 22.286], [4.023, 2.819, 22.279], [0.09, 6.455, 22.746], [0.093, 10.081, 22.761], [0.119, 2.811, 22.723], [4.499, 8.262, 23.853], [4.509, 1.011, 23.802], [4.516, 4.634, 23.789], [0.59, 8.266, 24.298], [0.592, 1.005, 24.275], [0.6, 4.626, 24.278], [2.491, 6.443, 24.542], [2.505, 10.092, 24.546], [2.488, 2.811, 24.524]]}}], "notes_on_the_results": {"notes": ["the search could add or remove atoms at the chemical potentials given, as if from a reservoir, and the interface energy includes what that gained; had the two crystals been their only source, with pure elements left over or the alloy's proportions shifted, the same cells would give 2.78 J/m², or less if those elements reacted in turn"]}, "run_times": ["structure search with the learned potential PET-MAD (224 atoms): 1,218 s on 16 vCPUs (AMD EPYC).", "r²SCAN relaxation in our DFT code (224 atoms): 559 s on 16 vCPUs (AMD EPYC).", "r²SCAN single point in our DFT code (224 atoms): 2,700 s on 16 vCPUs (AMD EPYC)."]}